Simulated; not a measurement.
{"formula": "K5PaS5", "space_group": "C2/m", "property": "band gap", "method": {"name": "HSE06, without phonons or spin–orbit coupling, but for the values that name the coupling", "program": "dft", "known_error": "In our three tests on gaps that end in an empty f level, HSE06 without spin–orbit coupling lay 0 to 1.1 eV above the measured optical gap."}, "notes": ["The change that spin–orbit coupling makes to the gap is from HSE06 made self-consistent with it.", "Coordinates of k are in the reciprocal axes of the conventional cell.", "The remaining notes are on the crystal's structure and ground state.", "Few compounds of Pa have been made, so a missing competing phase is likelier than usual."], "values": {"band_gap_eV": 3.19, "gap_type": "direct", "valence_top_at": "zone-boundary point k = (0.5, 0.5, 0)", "conduction_bottom_at": "zone-boundary point k = (0.5, 0.5, 0)", "least_direct_gap_eV": 3.19, "band_gap_with_spin_orbit_eV": 2.95, "least_direct_gap_with_spin_orbit_eV": 2.95}, "structure": {"cell": {"a": 14.383, "b": 5.861, "c": 8.523, "beta": 109.24}, "sites": [["K", "2a", 0, 0, 0], ["K", "4i", 0.3027, 0, 0.1834], ["K", "4i", 0.3243, 0, 0.6538], ["Pa", "2c", 0, 0, 0.5], ["S", "2d", 0, 0.5, 0.5], ["S", "4i", 0.133, 0, 0.3533], ["S", "4i", 0.1408, 0, 0.7934]], "relaxed_in": "r²SCAN+rVV10", "starting_structure": "a calculated one from the Alexandria database"}, "ground_state": {"method": "r²SCAN+rVV10", "program": "dft", "energy_above_hull_meV_per_atom": 40, "band_gap_eV": 2.19, "band_gap_with_spin_orbit_eV": 1.99, "magnetic_order": "none"}, "run_times": {"this_property": ["HSE06 single point with band energies, 2 runs (11 atoms): 33 s (15 k-points, bands at 3 k-points) and 1.8 min (36 k-points, bands at 4 k-points) on 16 vCPUs.", "HSE06+SOC single point with band energies (11 atoms, 15 k-points, bands at 3 k-points): 6.0 min on 16 vCPUs (Intel Xeon).", "Together these used 2.2 vCPU-hours."]}}